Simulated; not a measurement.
{"material": "HfRu", "space_group": "Pm-3m (221)", "method": "Plane-wave PAW DFT in our DFT code, on a perfect, fully ordered crystal, which may really be disordered, or stable only at another pressure or temperature. The main method, r²SCAN, relaxed it at 0 K within its space group, and searched its primitive cell for a lower electronic or magnetic state. Its Fermi surface is in r²SCAN, PBEsol, LAK (the meta-GGA of Lebeda, Aschebrock and Kümmel), HSE06 and r²SCAN with spin–orbit coupling, all from that structure and any moments, with no further search. Spin–orbit coupling is left out unless it's named. The interpolated bands were cut into sheets at a row of energies, for a thermal mean at 295 K, and Chambers's formula was summed over the electrons' semiclassical orbits on them, without magnetic breakdown. Except in any section on phonons, the scattering isn't calculated. Every state is assumed to have either the same mean free path λ or the same relaxation time, whose size then cancels from the weak-field Hall coefficient.", "definitions": "The Hall tensor R is that of E = (R B) × J, and is negative for electrons. Its mean is a third of its trace. The Hall density is 1/|eR|, from that mean, and counts the carriers only for a single round pocket. ρλ is the resistivity times an equal path, and its mean is that of the mean conductivity. The Hall mobility is the size of the mean R over the mean resistivity, so in an anisotropic metal it mixes directions. It's left out where the anisotropy is extreme, or puts it above the mobility for every choice of axes. The ballistic conductance is per area of the named plane. x lies along a, y in the plane of a and b, and z at right angles to both.", "tests": "Our tests, as shares of a Hall tensor's largest component (or of 0.5e-10 m³/C, if that is more), for assumed scattering: in the main method, finer meshes and sheets moved about 4,000 metals' tensors at 0 K by a median 0.3%, about one in 100 by over 10%, and the worst by 56%. Our own sum over the triangles stands in for the orbits where the usual sheets failed, where ρλ differs over tenfold between directions, or where the tensors at 0 and 295 K lie very far apart. In PBEsol, VASP with BoltzTraP2 repeated 131 cells of up to 8 atoms within a median 2.5% for equal paths and 5% for equal times, though a tenth were over about 20% off, and the worst 73%. The finer settings moved the mean transverse magnetoresistance at 100 T nm by a median 0.3% of itself and up to 20%, where it's over 0.001%. HSE06's k-mesh is twice as coarse as the others', and neither it nor the phonons' meshes were tested.", "lab_check": "Our Hall coefficients missed their lab check, which was fixed beforehand for equal paths. In 15 nonmagnetic compounds at room temperature, two of them silicides and none an aluminide, the main method's differed from the measured ones by a median 59%, with one sign wrong, and 5 of 14 elements' signs were wrong too. For equal times the compounds' differed by 57%, with no sign wrong. With the phonons' own scattering they differed by 39%, with no sign wrong, in the 14 that gave a value. Most of the measurements are of films or were read off figures, and three doubtful ones were left out. Other studies of three of our worst misses, which we looked for only afterwards, differ from those used by up to tenfold and lie nearer to ours, so these figures may overstate our errors up to twofold.", "series": ["Crystals in Pm-3m with 1 Ru and 1 X in the primitive cell: Hall coefficients", "Crystals in Pm-3m with 1 Hf and 1 X in the primitive cell: Hall coefficients"], "with_the_phonons'_scattering": {"method": "The linearised Boltzmann equation was solved at 295 K, at each functional's own 0 K lattice and without spin–orbit coupling, with harmonic phonons and their couplings from density-functional perturbation theory. It leaves out thermal expansion, anharmonicity, defects and all other scattering. The mean free path is ρλ over the resistivity, averaged over three axes.", "by_method": {"r²SCAN": {"Hall_coefficient_1e-10_m3_C": 14.5, "resistivity_uohm_cm": 5.47, "mean_free_path_nm": 42.2, "Hall_mobility_cm2_V_s": 270.0, "cell_lengths_A": [3.23, 3.23, 3.23]}, "PBEsol": {"Hall_coefficient_1e-10_m3_C": 11.6, "resistivity_uohm_cm": 5.35, "mean_free_path_nm": 38.3, "Hall_mobility_cm2_V_s": 220.0, "cell_lengths_A": [3.209, 3.209, 3.209]}, "RPBE": {"Hall_coefficient_1e-10_m3_C": 14.7, "resistivity_uohm_cm": 6.21, "mean_free_path_nm": 39.2, "Hall_mobility_cm2_V_s": 240.0, "cell_lengths_A": [3.269, 3.269, 3.269]}}, "the_resistivity's_lab_check": "This method missed its lab check. At room temperature the main method differed from the measured phonon-limited resistivities of 10 compounds by a factor of 1.6 on average (7 too low). Studies of one compound can differ by 70%. It differed from 16 less certain values, most of which include defects' resistance, by a factor of 1.9 on average (15 too low)."}, "Hall_coefficient_at_295_K_for_assumed_scattering_1e-10_m3_C": {"r²SCAN": {"equal_mean_free_paths": 4.21, "equal_relaxation_times": 4.65}, "PBEsol": {"equal_mean_free_paths": 2.25, "equal_relaxation_times": 3.21}, "LAK": {"equal_mean_free_paths": 4.82, "equal_relaxation_times": 6.18}, "HSE06": {"equal_mean_free_paths": 5.11, "equal_relaxation_times": 7.94}, "r²SCAN with spin–orbit coupling": {"equal_mean_free_paths": 4.12, "equal_relaxation_times": 4.09}}, "its_mean_for_equal_paths": {"sign": "All 5 methods with a value have it positive, though they share that assumption.", "range_across_methods_1e-10_m3_C": 2.86, "as_percent_of_their_mean_size": 70.0}, "from_that_mean": {"r²SCAN": {"sign": "as of holes", "Hall_density_1e22_per_cm3": 1.48, "Hall_density_per_atom": 0.25, "Hall_mobility_for_each_nm_of_path_cm2_V_s": 1.82}, "PBEsol": {"sign": "as of holes", "Hall_density_1e22_per_cm3": 2.78, "Hall_density_per_atom": 0.468, "Hall_mobility_for_each_nm_of_path_cm2_V_s": 1.04}, "LAK": {"sign": "as of holes", "Hall_density_1e22_per_cm3": 1.3, "Hall_density_per_atom": 0.218, "Hall_mobility_for_each_nm_of_path_cm2_V_s": 1.89}, "HSE06": {"sign": "as of holes", "Hall_density_1e22_per_cm3": 1.22, "Hall_density_per_atom": 0.206, "Hall_mobility_for_each_nm_of_path_cm2_V_s": 1.9}, "r²SCAN with spin–orbit coupling": {"sign": "as of holes", "Hall_density_1e22_per_cm3": 1.51, "Hall_density_per_atom": 0.255, "Hall_mobility_for_each_nm_of_path_cm2_V_s": 1.72}}, "by_band_in_r²SCAN_for_equal_paths": {"about": "The bands near the Fermi level, upwards in energy, but for those with next to no part. Two that a screw axis sticks together on a face of the zone count as one.", "bands": [{"percent_of_the_conductivity": 9.8, "part_of_the_mean_Hall_coefficient_1e-10_m3_C": 3.81}, {"percent_of_the_conductivity": 46.9, "part_of_the_mean_Hall_coefficient_1e-10_m3_C": 5.95}, {"percent_of_the_conductivity": 43.3, "part_of_the_mean_Hall_coefficient_1e-10_m3_C": -5.55}]}, "magnetoresistance": {"about": "The rise of the resistivity in a field, in % and to no finer than 0.001, for equal paths. It depends only on the field times the path. A mean is over fields and currents along x, y and z. These values have no lab check.", "transverse_mean": {"r²SCAN": {"100 T nm": 1.1, "1000 T nm": 44.0}, "PBEsol": {"100 T nm": 1.2, "1000 T nm": 39.0}, "LAK": {"100 T nm": 1.0, "1000 T nm": 48.0}, "HSE06": {"100 T nm": 0.98, "1000 T nm": 50.0}, "r²SCAN with spin–orbit coupling": {"100 T nm": 1.1, "1000 T nm": 45.0}}, "longitudinal_mean": {"r²SCAN": {"100 T nm": 0.061, "1000 T nm": 0.99}, "PBEsol": {"100 T nm": 0.062, "1000 T nm": 0.99}, "LAK": {"100 T nm": 0.06, "1000 T nm": 0.94}, "HSE06": {"100 T nm": 0.055, "1000 T nm": 0.85}, "r²SCAN with spin–orbit coupling": {"100 T nm": 0.042, "1000 T nm": 0.72}}}, "Fermi_surface": {"r²SCAN": {"rho_lambda_1e-16_ohm_m2": 23.1, "mean_speed_1e5_m_s": 8.28, "ballistic_conductance_1e15_S_m2": {"(001)": 0.327, "(110)": 0.323, "(111)": 0.321}}, "PBEsol": {"rho_lambda_1e-16_ohm_m2": 21.7, "mean_speed_1e5_m_s": 8.1, "ballistic_conductance_1e15_S_m2": {"(001)": 0.35, "(110)": 0.345, "(111)": 0.341}}, "LAK": {"rho_lambda_1e-16_ohm_m2": 25.5, "mean_speed_1e5_m_s": 8.26, "ballistic_conductance_1e15_S_m2": {"(001)": 0.295, "(110)": 0.293, "(111)": 0.291}}, "HSE06": {"rho_lambda_1e-16_ohm_m2": 27.0, "mean_speed_1e5_m_s": 8.99, "ballistic_conductance_1e15_S_m2": {"(001)": 0.28, "(110)": 0.277, "(111)": 0.276}}, "r²SCAN with spin–orbit coupling": {"rho_lambda_1e-16_ohm_m2": 23.9, "mean_speed_1e5_m_s": 8.02, "ballistic_conductance_1e15_S_m2": {"(001)": 0.317, "(110)": 0.312, "(111)": 0.309}}}, "at_0_K": {"Hall_coefficient_1e-10_m3_C": {"r²SCAN": {"equal_mean_free_paths": 4.26, "equal_relaxation_times": 4.72}}, "largest_change_of_a_component_with_finer_meshes_and_sheets_in_r²SCAN": {"equal_mean_free_paths": {"1e-10_m3_C": 0.006, "percent_of_the_largest_component": 0.1}, "equal_relaxation_times": {"1e-10_m3_C": 0.007, "percent_of_the_largest_component": 0.1}}}, "copper_calculated_likewise": {"Hall_coefficient_at_295_K_1e-10_m3_C": {"with_the_phonons'_scattering": {"r²SCAN": -0.399, "PBEsol": -0.389, "RPBE": -0.477}, "equal_mean_free_paths": {"r²SCAN": -0.357, "PBEsol": -0.358, "LAK": -0.35, "HSE06": -0.375}, "equal_relaxation_times": {"r²SCAN": -0.452, "PBEsol": -0.453, "LAK": -0.444, "HSE06": -0.472}}, "transverse_magnetoresistance_at_100_T_nm_percent": {"r²SCAN": 0.027, "PBEsol": 0.027, "LAK": 0.027, "HSE06": 0.028}}, "structure_in_r²SCAN": {"conventional_cell": {"lengths_A": [3.2302, 3.2302, 3.2302], "angles_deg": [90.0, 90.0, 90.0]}, "primitive_vectors_A": [[3.2302, 0.0, 0.0], [0.0, 3.2302, 0.0], [0.0, 0.0, 3.2302]], "fractional_sites": [["Hf", 0.0, 0.0, 0.0], ["Ru", 0.5, 0.5, 0.5]]}, "run_times": ["r²SCAN relaxation of the crystal, with a search for lower electronic states, in our DFT code (2 atoms): 15 s on 32 vCPUs (AMD EPYC).", "r²SCAN Fermi sheets at 295 K, with their orbits in a magnetic field, in our DFT code (2 atoms): 28 s on 16 vCPUs (AMD EPYC).", "r²SCAN Fermi sheets at 0 K, with their orbits in a magnetic field, in our DFT code, 2 runs (2 atoms): 9 to 16 s each on 16 vCPUs (Intel Xeon).", "PBEsol Fermi sheets at 295 K, with their orbits in a magnetic field, in our DFT code (2 atoms): 29 s on 16 vCPUs (AMD EPYC).", "LAK Fermi sheets at 295 K, with their orbits in a magnetic field, in our DFT code (2 atoms): 18 s on 16 vCPUs (AMD EPYC).", "HSE06 Fermi sheets at 295 K, with their orbits in a magnetic field, in our DFT code (2 atoms): 28 s on 16 vCPUs (Intel Xeon).", "r²SCAN with spin–orbit coupling Fermi sheets at 295 K, with their orbits in a magnetic field, in our DFT code (2 atoms): 30 s on 16 vCPUs (AMD EPYC).", "r²SCAN phonons and their Hall coefficient, in our DFT code (2 atoms): 253 s on 32 vCPUs (AMD EPYC).", "PBEsol relaxation of the crystal, with a search for lower electronic states, in our DFT code (2 atoms): 31 s on 32 vCPUs (Intel Xeon).", "PBEsol phonons and their Hall coefficient, in our DFT code (2 atoms): 259 s on 32 vCPUs (AMD EPYC).", "RPBE relaxation of the crystal, with a search for lower electronic states, in our DFT code (2 atoms): 27 s on 32 vCPUs (Intel Xeon).", "RPBE phonons and their Hall coefficient, in our DFT code (2 atoms): 175 s on 32 vCPUs (AMD EPYC)."]}